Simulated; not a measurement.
{"fragment": "TiCl", "formula": "TiCl", "covered_by": "C*, 15 in the cell, or 10.7 a nm²", "face": "Al₃Ti(110)", "about": "Part of a network of reactions for the thermal atomic layer deposition of Al3Ti on itself. The slab was cut from the crystal at rev-vdW-DF2's lattice (a = 3.833, c = 8.610 Å), and is 8.1 Å thick, with its lowest 57% of atoms held and Al outermost. In rev-vdW-DF2 it had the lowest surface energy of 23 endings of 9 low-index faces that aren't polar, each in its smallest cell, at chemical potentials midway between those of the film's equilibria with its two neighbouring solids. In rev-vdW-DF2's tests of this slab with Cl, CO and an adatom, a finer k-mesh than the energies' moved an energy of adsorption by up to 0.03 eV (1.9%), a wider cell (where the site was the same) by 0.007 eV (0.5%), and more held layers by 0.07 eV (4.5%), where the percentages are of those energies' mean size.", "method": "Plane-wave PAW DFT in our DFT code. rev-vdW-DF2 made the structures and vibrations, from starts that learned potentials proposed, and r²SCAN+rVV10, optB88-vdW and RPBE are single points on those structures. optB88-vdW is close kin to rev-vdW-DF2, so their agreement shows little. RPBE has no dispersion, so it binds large fragments too weakly, to the slab and to each other. A star marks what is adsorbed. Energies are electronic, with no zero-point energy unless they say so. PET-MAD ran with D3 dispersion. The slab is Al66Ti18, with its lowest 48 atoms held, in a cell of 1.40 nm² by 25 Å, with a dipole correction. Its k-mesh is 2×2 shifted for structures and 3×3 shifted for energies, which are extrapolated from a Gaussian smearing of 0.2 eV. Each energy had a search for lower electronic states. rev-vdW-DF2's also tested for a magnet, and the other methods have spin only where it found one. In a bond or a structure the slab's atoms are marked (s) and the layer's (l), and z is from the slab's highest atom under the layer alone. Atoms count as bonded within 1.22 times the sum of their covalent radii plus 0.1 Å, and hollows of different stacking aren't told apart. Wavenumbers are with the slab held still, so by the reduced mass the stretch of a bond to one of its atoms is too low, by up to about half where that atom is much the lighter. The layer is held still too, so the stretch of a heavy atom's bond to one of its light atoms can be several times too low. The layer's copies are spectators, and whatever the equation names is added to them. Every structure has that same count, which stay whole on the slab but are arranged anew, and its energy is taken against the layer alone, as its own search arranged it, which needn't be the lowest way. What is added can squeeze the spectators into the rest of a small cell, which can cost more than on a wide face at this coverage. Only a metal atom that is added, bare or in a complex, may bond to spectators, and not if one of its ligands is their like. Any other bond to one counts as another species, and so as another step. Whether such a layer would form, or last at a process's temperature, isn't tested here.", "the_layer_alone_in_rev-vdW-DF2": {"copies_by_their_bonds": {"C to 4 Al and 1 Ti": 6, "C to 3 Al and 1 Ti": 4, "C to 4 Al and 2 Ti": 3, "C to 5 Al and 1 Ti": 2}, "copies_under_a_slab_atom": 9, "it_rebuilds_the_face": "It moves atoms of the slab by up to about 1.7 Å."}, "known_errors": ["Against 9 binding energies of H, O and small molecules on Ru, Rh and Ir, derived from measurements, the mean absolute error was 0.33 eV (29% of the mean size) in rev-vdW-DF2, 0.49 (43%) in r²SCAN+rVV10, 0.33 (29%) in optB88-vdW and 0.29 (25%) in RPBE. In rev-vdW-DF2, all of them were too strong. RPBE's error is mostly that of NH₃ and two alkanes, which it binds too weakly or not at all. In rev-vdW-DF2, 7 differences between them of over 0.2 eV (0.61 on average) were 25% off, and 100% had the right sign. So rev-vdW-DF2 missed our pass mark (0.2 eV and 25%, with differences under 50% off and 85% right in sign). Trends between faces are barely tested. No measured case had a halogen, a precursor or a large ligand, or was on Mo or a compound.", "In all 26 whole reactions that were checked against tabulated enthalpies (of metal halides, carbonyls and RuO₄), all four methods put the way from the gaseous precursor to the film too far uphill, by a mean 1.6 to 1.9 eV a molecule (47% to 57% of the mean size). Their spread doesn't show this error, and how it's shared among the steps is unknown.", "That check is of clean faces. Among spectators only two values were checked, water's binding among O on Ru and CO's barrier to burning among O on Rh (with 0.44 of a layer, against the measured 0.5), and the mean absolute error was 0.18 eV (20% of the mean size) in rev-vdW-DF2, 0.33 (37%) in r²SCAN+rVV10, 0.18 (21%) in optB88-vdW and 0.27 (30%) in RPBE. These are too few for a pass.", "A lower arrangement may exist. A fragment that is no step's reactant has seldom had such a start.", "Of 161 random states and tops on covered faces, a search twice as long from another seed found one lower by over 0.1 eV for 29 (18%), by 1.12 eV at most, and only a higher one for 25. It found one for 1 of the 2 that had none.", "In 14 random cases with no spin in the narrower cells, VASP's r²SCAN+rVV10 gave the saddles' heights over their two ends within 0.008 eV of this program's on average (1.0% of their mean size), and 0.04 eV at worst."], "search": "The learned potential PET-MAD relaxed 124 starts, and then 64 changes to the lowest. Some were set aside, as two spectators came within bonding distance (59 starts); one of the slab's atoms left its site (1 start); it bonded to a spectator (1 start). Another learned potential relaxed the lowest again. DFT relaxed 5 of the proposed structures.", "reaction": "Ti(solid) + HCl(g) → TiCl* + 0.5 H2(g)", "its_energy_eV": {"covered": {"rev-vdW-DF2": -3.69, "r²SCAN+rVV10": -3.94, "optB88-vdW": -3.86, "RPBE": -3.5, "range": "0.44 eV, 12% of their mean size (0.25 eV without RPBE)", "signs": "agree"}, "clean": {"rev-vdW-DF2": -1.54, "r²SCAN+rVV10": -1.92, "optB88-vdW": -1.62, "RPBE": -1.53}}, "rise_from_the_clean_face_eV": {"rev-vdW-DF2": -2.14, "r²SCAN+rVV10": -2.02, "optB88-vdW": -2.24, "RPBE": -1.97, "range": "0.27 eV, 13% of their mean size (0.22 eV without RPBE)", "signs": "agree"}, "in_rev-vdW-DF2": {"bonded": "Ti to 5 Al and 1 Ti; Cl to 1 Al; Ti to a spectator's C (×3)", "bonded_on_the_clean_face": "Ti to 5 Al", "bonds_to_the_slab_Å": {"Ti1–Al(s)": [2.65, 2.71, 2.74, 3.0, 3.2], "Ti1–Ti(s)": [2.86], "Cl2–Al(s)": [2.33]}, "own_bonds_Å": {"Ti1–Cl2": 2.59}, "bader_charge_e": "not given, as its basins were doubtful", "work_function_eV": {"the_layer_alone": 4.18, "with_it": 4.13}, "to_the_nearest_spectators_Å": ["Ti1–C(l) 2.06", "Ti1–C(l) 2.07", "Ti1–C(l) 2.11"], "structure_Å": "Ti1 0.00 0.00 0.30; Cl2 -1.78 -1.18 1.77; Ti(s) -1.87 0.93 -1.66; Al(s) 0.69 -0.04 -2.26; Al(s) -2.62 -1.28 -0.40; Al(s) 2.72 -1.52 -0.41; Al(s) 0.36 -2.68 -0.11; Al(s) 1.47 2.19 -0.34; C(l) 1.83 0.26 -0.60; C(l) -0.81 -1.06 -1.29; C(l) -0.53 1.96 -0.26"}, "doubts": ["Some of these results are doubtful; see the notes after them."], "notes_on_the_results": {"doubts": ["TiCl*, with the layer, moves an atom of the slab by about 2.04 Å, so it doesn't simply lie on the face as that was cut.", "In rev-vdW-DF2 2 of 5 starts of TiCl* didn't stay as they were. The lowest of those moved an atom of the surface by 2.4 Å, 0.33 eV below the given state, which may be short-lived."]}, "run_times": ["a search for a fragment's layers with the learned potential PET-MAD (108 atoms): 3,898 s on 16 vCPUs (AMD EPYC).", "anneals by molecular dynamics, and relaxations with a learned potential, and not DFT (99 atoms): 114 s on one shared H100.", "relaxations with a learned potential, and not DFT, 2 runs (99 to 101 atoms): 2 s each on one shared H100.", "rev-vdW-DF2 relaxation of a slab in our DFT code, 10 runs (99 to 101 atoms): 74 to 241 s each on 16 vCPUs (AMD EPYC, Intel Xeon).", "rev-vdW-DF2 single point on a slab in our DFT code, with a search for lower electronic states, 4 runs (99 to 101 atoms): 22 to 566 s each on 16 vCPUs (AMD EPYC, Intel Xeon).", "a search for a fragment's poses with the learned potential PET-MAD (86 atoms): 136 s on 16 vCPUs (AMD EPYC).", "a search for a fragment's poses among spectators with the learned potential PET-MAD (101 atoms): 1,218 s on 16 vCPUs (Intel Xeon).", "r²SCAN+rVV10 single point on a slab in our DFT code, with a search for lower electronic states, 2 runs (99 to 101 atoms): 180 to 268 s each on 16 vCPUs (Intel Xeon).", "optB88-vdW single point on a slab in our DFT code, with a search for lower electronic states, 2 runs (99 to 101 atoms): 38 to 90 s each on 16 vCPUs (AMD EPYC, Intel Xeon).", "RPBE single point on a slab in our DFT code, with a search for lower electronic states, 2 runs (99 to 101 atoms): 31 to 88 s each on 16 vCPUs (AMD EPYC, Intel Xeon).", "rev-vdW-DF2 force constants of an adsorbate by finite differences in our DFT code (101 atoms): 643 s on 16 vCPUs (Intel Xeon)."]}